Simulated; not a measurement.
{"formula": "NaAc4AuO8", "space_group": "Cmmm", "property": "band gap", "method": {"name": "HSE06, without phonons or spin–orbit coupling, but for the values that name the coupling", "program": "dft", "known_error": "In our one test on a compound with trivalent Cu, Ag or Au, the mixed-valent AgO, HSE06's gap was a few tenths of an eV narrower than the measured one, though it often overstates other metals' gaps between d levels."}, "notes": ["If this gap lies between the filled and the empty d levels of Au, excitations within that shell can absorb light far below it.", "HSE06's band edges were sought on its k-mesh, at points where the ground state's bands lie at or near their edges, and where its own levels pointed to a narrower gap. So a place that symmetry doesn't fix is usually taken from those bands, and is only rough.", "The change that spin–orbit coupling makes to the gap is from HSE06 made self-consistent with it.", "Coordinates of k are in the reciprocal axes of the conventional cell."], "structure": {"cell": {"a": 5.998, "b": 12.905, "c": 6}, "sites": [["Na", "2a", 0, 0, 0], ["Au", "2c", 0.5, 0, 0.5], ["Ac", "4i", 0, 0.3517, 0], ["Ac", "4j", 0, 0.1495, 0.5], ["O", "8m", 0.25, 0.25, 0.2481], ["O", "8o", 0.2625, 0, 0.2632]], "relaxed_in": "r²SCAN", "starting_structure": "a guess, made by putting other elements into another crystal's structure, and relaxing or resizing it with learned potentials"}, "values": {"band_gap_eV": 3.44, "gap_type": "indirect, but nearly direct", "valence_top_at": "zone-boundary point k = (0, 0, 0.5)", "conduction_bottom_at": "zone-boundary point k = (0.5, 0.5, 0.5)", "least_direct_gap_eV": 3.46, "least_direct_gap_at": "near k = (0.51, 0.15, 0.5)", "band_gap_with_spin_orbit_eV": 3.36, "least_direct_gap_with_spin_orbit_eV": 3.38}, "ground_state": {"method": "r²SCAN", "program": "dft", "energy_above_hull_meV_per_atom": 0, "band_gap_eV": 2.23, "band_gap_with_spin_orbit_eV": 2.17, "magnetic_order": "none"}, "notes_on_the_results": {"notes": ["In hindsight, the test on AgO probably shows no error of HSE06's."]}, "run_times": {"this_property": ["HSE06 single point with band energies, 2 runs (14 atoms): 18 s (3×3×3 k-mesh, bands at 4 k-points) and 29 s (36 k-points, bands at 5 k-points) on 16 vCPUs (Intel Xeon).", "HSE06+SOC single point with band energies (14 atoms, 3×3×3 k-mesh, bands at 4 k-points): 76 min on 32 vCPUs (Intel Xeon).", "Together these used 41 vCPU-hours."]}}